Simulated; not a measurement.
{"formula": "Sr5Sn2Sb6", "space_group": "Pbam", "property": "Mössbauer parameters", "of": {"nucleus": "119Sn"}, "method": {"name": "r²SCAN+rVV10", "program": "dft", "known_error": "In our tests its isomer shifts missed 27 measured ones by 0.12 mm/s on average, and its splittings were typically a quarter off, and too large for tin(II)."}, "notes": ["The parameters are for atoms at rest. Velocities are for the γ ray of 23.87 keV. The splitting has the sign of eQVzz, for the excited level's tabulated quadrupole moment Q of −132 mb (Stone, IAEA, INDC(NDS)-0833, 2021).", "The isomer shift is against CaSnO₃ or SnO₂, from the density at the nucleus by a straight line that is fitted to the measured shifts of 27 sites. How well it ranks similar crystals hasn't been tested.", "Spin–orbit coupling is left out, which can move the gradients at and beside Sn and Sb. In our tests it moved some heavy elements' by next to nothing, and Bi's in Bi₂Se₃ by over half.", "The remaining notes are on the crystal's structure and ground state.", "The ground state's band edges weren't searched for again with spin–orbit coupling, so its gap with that may be too wide. The ground state's two gaps alone don't show whether spin–orbit coupling has inverted the bands."], "caution": "The crystal's structure or ground state is in some doubt; see the notes after the results.", "structure": {"cell": {"a": 13.239, "b": 14.817, "c": 4.546}, "sites": [["Sr", "2a", 0, 0, 0], ["Sr", "4g", 0.1261, 0.2441, 0], ["Sr", "4g", 0.1335, 0.5657, 0], ["Sn", "4h", 0.2122, 0.8924, 0.5], ["Sb", "4g", 0.1254, 0.7992, 0], ["Sb", "4h", 0.0733, 0.4002, 0.5], ["Sb", "4h", 0.1689, 0.0802, 0.5]], "relaxed_in": "r²SCAN+rVV10", "starting_structure": "a guess, made by putting other elements into another crystal's structure, and relaxing or resizing it with learned potentials"}, "values": {"sites": {"Sn": {"isomer_shift_mm_per_s": 1.93, "quadrupole_splitting_mm_per_s": 0.27, "Vzz_1e21_V_per_m2": -3.12, "asymmetry": 0.47, "Vzz_axis": "at 37° to its shortest bond (to Sb)"}}}, "ground_state": {"method": "r²SCAN+rVV10", "program": "dft", "energy_above_hull_meV_per_atom": 0, "magnetic_order": "none"}, "notes_on_the_results": {"notes": ["By Löwdin's projections, Sn's valence shell holds 1.34 s and 2.44 p electrons, of which the p orbital along the axis of Vzz holds 0.83 electrons, and the two across it 0.80 each on average. These counts move charge from anions to cations, so they compare only between sites with like neighbours, and to about 0.03 electron. In our tests an imbalance of under 0.2 electron followed the gradient poorly. In a few test crystals an s electron was worth about +3.6 mm/s of shift, and a p electron −0.4.", "The remaining notes are on the crystal's structure and ground state.", "In r²SCAN+rVV10, a gap as narrow as this crystal's is often half the real one, or less."]}, "run_times": {"this_property": ["r²SCAN+rVV10 single point with electric field gradients (26 atoms, 60 k-points): 33 s on 16 vCPUs (Intel Xeon).", "r²SCAN+rVV10 single point (26 atoms, 60 k-points): 53 s on 16 vCPUs (Intel Xeon).", "Together these used 23 vCPU-minutes."]}}